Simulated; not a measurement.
{"formula": "La2Ni3", "space_group": "Cmce", "property": "Bader charges", "method": {"name": "r²SCAN, with Bader's analysis of the density", "program": "our DFT code", "known_error": "In our tests on over 100 crystals, our DFT code's and VASP's mean charges of an element differed by 0.01 e in the median, and by about 0.3 e at most, in perchlorates, where our DFT code's match a calculation with all the electrons."}, "notes": ["A Bader charge is not an oxidation state: in a salt it's usually smaller, and in an alloy it also counts how the atoms share the space.", "Our own script averages the atoms' charges, and gives any maximum of the density on a bond between two like atoms of a non-metal or metalloid to those atoms.", "Electrons between the atoms, as in an electride, count as an atom's unless the density has a maximum there."], "values": {"mean_charges_e": {"La": 1.12, "Ni": -0.75}, "mean_basin_volumes_Å3": {"La": 22.1, "Ni": 16.9}}, "structure": {"cell": {"a": 4.962, "b": 9.614, "c": 7.947}, "sites": [["La", "8f", 0, 0.154, 0.4052], ["Ni", "4a", 0, 0, 0], ["Ni", "8e", 0.25, 0.4114, 0.25]], "relaxed_in": "r²SCAN", "starting_structure": "a measured one from the Crystallography Open Database"}, "ground_state": {"method": "r²SCAN", "program": "our DFT code", "energy_above_hull_meV_per_atom": 3, "magnetic_order": "none"}, "run_times": {"this_property": ["Our DFT code, r²SCAN single point with Bader charges (10 atoms, 480 k-points): 26 s on 4 vCPUs (AMD EPYC)."]}}